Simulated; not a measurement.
{"formula": "SrZnSn", "space_group": "P6_3/mmc", "property": "electron–phonon coupling and superconductivity", "method": {"name": "An attempt at harmonic phonons and their coupling to the electrons by linear response in r²SCAN, without spin–orbit coupling, and then at the isotropic Eliashberg equations, with an assumed μ* of 0.13, the conventional value (arXiv:cond-mat/9604124), which we take at the phonons' root mean square energy", "program": "dft"}, "notes": ["The DFT code relaxed the crystal again in r²SCAN, where its volume is the same. Linear response gave its harmonic phonons and their coupling to the electrons, on a mesh that stands for a supercell 14 Å wide. The electrons' smearing of 0.4 eV, with which the phonons were calculated, can hide a weak charge-density wave. For the sums over the Fermi surface, the phonons and their coupling were interpolated onto a much denser mesh."], "caution": "Some of these results are doubtful; see the notes after them.", "values": {"electron_phonon_coupling_lambda": null, "superconducting_temperature_K": null}, "structure": {"cell": {"a": 4.605, "c": 9.216}, "sites": [["Sr", "2a", 0, 0, 0], ["Zn", "2c", "1/3", "2/3", 0.25], ["Sn", "2d", "1/3", "2/3", 0.75]], "relaxed_in": "r²SCAN", "starting_structure": "a calculated one from the Materials Project"}, "ground_state": {"method": "r²SCAN", "program": "dft", "energy_above_hull_meV_per_atom": 0, "magnetic_order": "none"}, "notes_on_the_results": {"notes": ["No value is given. It is a semimetal or a poor metal, with a plasma energy of 1.2 eV in r²SCAN, whose few carriers depend too much on the functional and the mesh.", "The run's numbers follow all the same. They may be far off.", "Coupling: λ = 0.14, with 0.17 states per eV per atom at r²SCAN's Fermi level. The phonons that couple have a logarithmic mean of 8.6 meV and a root mean square of 11.1 meV, so λ⟨ω²⟩ = 17 meV². That product goes inversely as the mass of the atoms that move, so it weighs light atoms most, and compares the strength of scattering only between crystals of like masses. The highest phonon is 24.4 meV.", "Phonons under 9.1 meV give half of λ. By wavevector, the 6% of the zone that couples most strongly gives half. The three lowest of the 18 branches give 41%. By the atoms that move, Sr gives 0.05, Zn gives 0.03 and Sn gives 0.05.", "Transition: the isotropic Eliashberg equations give none down to 0.1 K with an assumed repulsion of μ* = 0.13, or even 0.10.", "The coupling makes the electrons 1 + λ = 1.14 times as heavy, and with that their heat capacity over the temperature is γ = 1.36 mJ/(mol K²) per formula unit. The bands alone give a plasma energy of E = 1.2 eV and a Fermi speed of v = 0.30 × 10⁶ m/s, in the mean over directions. With no isotropic transition, no gap, penetration depth or coherence length is given.", "With an eighth of the points on the mesh for the Fermi surface, λ comes out 11% lower. The density of states on the mesh for the Fermi surface is 5% above the converged one, so λ is probably about as much too high. The figure that is given for the states at the Fermi level is the converged one, and not the mesh's. The phonons' own mesh wasn't refined. At q = (0.5, 0, 0) and q = (0.5, 0, 0.5) in the reciprocal axes of the cell that is given, where a distortion would double the primitive cell, the phonons are merely interpolated, so an instability there could be missed.", "The remaining notes are on the crystal's structure and ground state.", "Learned potentials relaxed some other structures of this formula and put them higher, and DFT didn't calculate them, so one may still be lower."], "on_the_method": {"known_error": "In our tests on 39 superconductors it gave 0.3 to 5.5 times the measured transition temperature, and typically 1.3 times, on 20 its λ was typically 1.5 times the value inferred from experiment, and a few metals that hardly superconduct, or don't, got transitions of up to 12 K. Those runs had passed the checks that this one failed."}}, "run_times": {"this_property": ["r²SCAN single point, 2 runs (6 atoms): 7 s (75 k-points) and 14 s (726 k-points) on 4 vCPUs (AMD EPYC).", "r²SCAN relaxation (6 atoms, 256 k-points, 2 steps): 14 s on 4 vCPUs (AMD EPYC).", "r²SCAN DFPT electron–phonon coupling with its ground state, Boltzmann resistivity and Eliashberg equations (6 atoms, 144 k-points, 18-point q-mesh, 3,888-point fine k- and q-mesh): 34 min on 16 vCPUs (AMD EPYC).", "Together these used 9.2 vCPU-hours."]}}